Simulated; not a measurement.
{"formula": "Y8CSe3S4", "space_group": "R-3m", "property": "band gap", "method": {"name": "HSE06, without phonons or spin–orbit coupling", "program": "dft", "known_error": "In our tests HSE06 closed several narrow gaps, of up to 0.3 eV, and an optical one of 0.75 eV. A zero can also be false where the real crystal has a lower symmetry."}, "notes": ["The calculation keeps the crystal's symmetry, so it could miss a gap that needs orbitals or charges to order, or atoms to pair."], "structure": {"cell": {"a": 7.93, "c": 19.172}, "sites": [["Y", "6c", 0, 0, 0.2431], ["Y", "18h", 0.149, 0.851, 0.0795], ["C", "3a", 0, 0, 0], ["Se", "9e", 0.5, 0, 0], ["S", "3b", 0, 0, 0.5], ["S", "9d", 0.5, 0, 0.5]], "relaxed_in": "r²SCAN", "starting_structure": "a calculated one from the Alexandria database"}, "values": {"band_gap_eV": 0.0}, "ground_state": {"method": "r²SCAN", "program": "dft", "energy_above_hull_meV_per_atom": 26, "band_gap_eV": 0.0, "magnetic_order": "none"}, "run_times": {"this_property": ["HSE06 single point with band energies (16 atoms, 50 k-points, bands at 9 k-points): 49 s on 16 vCPUs (AMD EPYC)."]}}